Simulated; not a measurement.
{"formula": "Sr2Pt2Sn", "space_group": "Immm", "property": "optical response and colour of a metal", "method": {"name": "r²SCAN", "program": "dft", "known_error": "In our tests on 21 metals, its reflectance near 633 nm missed the measured one by 4 percentage points in the median, but by 19 to 28 in copper, TiN and AuAl₂, and in an earlier test by 38 in VN."}, "notes": ["The spectrum is that of independent particles, without local fields or spin–orbit coupling. The free electrons' damping isn't calculated, but taken as 0.1 eV. The transitions between bands are smeared by 0.1 eV, and their lifetimes, which would smooth peaks and dips, are left out.", "A reflectance is a flat surface's at normal incidence, and the colour is that of its mirror reflection in daylight. They and ε are means over polarisations. The film is free-standing and has that mean ε, and the sunlight is AM1.5G. The sphere is far smaller than the wavelength, and a value for a range is a mean over photon energy. The dip is the lowest clear local minimum from 390 to 750 nm, and its place is only rough.", "The lowest plasmon is taken as the first energy at which ε₁ rises through zero with an ε₂ under 2, or under 5 if that zero is sharp. The strongest peak of energy loss can lie far higher. Over 8 eV ε₁ often grazes zero, so the plasmon can be many eV wide, and another zero could have counted. Its energy hasn't been tested against measurement."], "values": {"unscreened_plasma_energy_of_free_electrons_eV": 4.09, "least_unscreened_plasma_energy_over_polarisations_eV": 1.39, "polarisation_of_plasmon_and_onset": "along a", "lowest_plasmon_eV": 11.28, "interband_onset_eV": null, "reflectance_percent": {"450 nm": 46, "550 nm": 46, "633 nm": 51, "650 nm": 53}, "permittivity_at_633_nm": {"ε1": -1.7, "ε2": 11}, "dip_in_reflectance": {"wavelength_nm": 480, "reflectance_percent": 42}, "interband_ε2": {"0.5 eV": 31, "0.75 eV": 21, "1 eV": 22, "1.25 eV": 23, "1.5 eV": 18, "2 eV": 11, "3 eV": 9.8, "5 eV": 5.9}, "plasmonic_quality_−ε1/ε2_at_633_nm": 0.15, "colour_CIELAB": {"L*": 74, "a*": 4, "b*": 2, "C*": 5}, "sunlight_absorbed_by_an_opaque_piece_percent": 45, "daylight_through_a_10_nm_film_percent": 41, "width_of_hyperbolic_range_eV": 0.29, "absorption_of_a_small_sphere_in_water_um2_per_um3": {"400 to 700 nm": 23, "700 to 1350 nm": 5.9}, "mean_interband_ε2_from_800_to_2500_nm": 23}, "structure": {"cell": {"a": 4.517, "b": 5.854, "c": 9.493}, "sites": [["Sr", "4i", 0, 0, 0.3005], ["Pt", "4g", 0, 0.2667, 0], ["Sn", "2b", 0, 0.5, 0.5]], "relaxed_in": "r²SCAN", "starting_structure": "a calculated one from the Alexandria database"}, "ground_state": {"method": "r²SCAN", "program": "dft", "energy_above_hull_meV_per_atom": 31, "magnetic_order": "none"}, "notes_on_the_results": {"notes": ["The free electrons' plasma energy is 4.09 eV (6.3 along a, 2.9 along b and 1.4 along c). The plasmon is given for light polarised along a, where the crystal conducts best. That polarisation's ε₁ first rises through zero at 3.46 eV, but with an ε₂ of 4.5 that is too damped to count as a plasmon. With such a loss a zero counts only if its width is under a fifth of its energy, and this one's width is more than that energy. The lowest zero that is sharp, or has little loss, is the plasmon at 11.28 eV.", "Up to 8 eV, the mean ε₂ of the transitions between bands has local peaks of 33 at 0.6 eV, 12 at 2.8 eV and 8.1 at 4.5 eV. For light polarised along a, the ε₂ of the transitions between bands is already over 1 at 0.3 eV, the lowest energy that is looked at, so no onset is given. A clear window, in which it stays under 1 just above the plasmon, is looked for only where the plasmon lies under 5 eV.", "At 633 nm, by axis, ε is −11 + 7.5i along a, 4.6 + 19i along b and 0.79 + 6.0i along c. Depending on the polarisation, it reflects 73% along a, 50% along b and 31% along c, a contrast of 42 points.", "The absorption of a small sphere of it in water has no strong, clear peak between 0.5 and 5 eV, but rises to 69 μm² per μm³ by 5 eV. The sphere's plasmon needs ε₁ near −3.5 and a small ε₂.", "From 0.32 eV to 0.61 eV the crystal is hyperbolic: ε₁ is negative for one polarisation and positive for another, and in both larger in size than ε₂. The loss matters least at 0.37 eV, where ε is −230 + 120i along a, −22 + 38i along b and 15 + 8.2i along c. Its lower end is set by the positive ε₁, and just beyond it ε is 9.1 + 9.9i along c. Its upper end is set by the positive ε₁, and just beyond it ε is 20 + 20i along c.", "The remaining notes are on the crystal's structure and ground state.", "The crystal lies 31 meV per atom above another structure of this formula, one from OQMD in space group C2/c."]}, "run_times": {"this_property": ["r²SCAN single point with independent-particle optics (5 atoms, 576 k-points, 288-point k-mesh for the optics, 92 bands, k·p interpolation between the k-points): 2.0 min on 4 vCPUs (Intel Xeon)."]}}